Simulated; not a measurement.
{"formula": "TlRaIO6", "space_group": "P312", "property": "electric field gradients and quadrupole couplings", "method": {"name": "r²SCAN", "program": "dft", "known_error": "In our tests on 74 crystals, 83 quadrupole couplings of various elements lay typically 10% from the measured ones, and within 25% four times in five, though small ones can be far off."}, "notes": ["The gradients are for atoms at rest. Vzz is the tensor's principal value of largest size. A coupling is the size of eQVzz/h, for the isotope's tabulated quadrupole moment Q (Stone, IAEA, INDC(NDS)-0833, 2021).", "Spin–orbit coupling is left out, which can move the gradients at and beside Tl and I. In our tests it moved some heavy elements' by next to nothing, and Bi's in Bi₂Se₃ by over half.", "We haven't compared a gradient at Tl and Ra with measurement, so the known error doesn't cover it.", "The remaining notes are on the crystal's structure and ground state.", "Nearly all the compounds of Ra from which the hull is built are copies of like elements' compounds, so a missing competing phase is likelier than usual.", "The gap in r²SCAN is typically 20 to 30% too narrow, by our tests."], "structure": {"cell": {"a": 5.593, "c": 5.794}, "sites": [["Tl", "1a", 0, 0, 0], ["Ra", "1d", "1/3", "2/3", 0.5], ["I", "1e", "2/3", "1/3", 0], ["O", "6l", 0.3819, 0.0691, 0.8091]], "relaxed_in": "r²SCAN", "starting_structure": "a guess, made by putting other elements into another crystal's structure, with its cell estimated from like compounds, by learned potentials and a fit to DFT's volumes"}, "values": {"sites": {"Tl": {"Vzz_1e21_V_per_m2": 17.7, "asymmetry": 0.0}, "Ra": {"Vzz_1e21_V_per_m2": -22.7, "asymmetry": 0.0}, "I": {"Vzz_1e21_V_per_m2": 1.31, "asymmetry": 0.0, "Vzz_axis": "along c", "isotope": "127I", "quadrupole_coupling_size_MHz": 21.7, "highest_NQR_line_MHz": 6.52}, "O": {"Vzz_1e21_V_per_m2": 13.8, "asymmetry": 0.5, "isotope": "17O", "quadrupole_coupling_size_MHz": 8.56, "highest_NQR_line_MHz": 2.46}}}, "ground_state": {"method": "r²SCAN", "program": "dft", "energy_above_hull_meV_per_atom": 0, "magnetic_order": "none"}, "notes_on_the_results": {"notes": ["By Löwdin's projections, I's p orbital along the axis of Vzz holds 0.82 electrons, and the two across it 0.84 each on average. These counts move charge from anions to cations, so they compare only between sites with like neighbours, and to about 0.03 electron. In our tests an imbalance of under 0.2 electron followed the gradient poorly."]}, "run_times": {"this_property": ["r²SCAN single point with electric field gradients (9 atoms, 7×7×7 k-mesh): 16 s on 4 vCPUs (Intel Xeon).", "r²SCAN single point (9 atoms, 7×7×7 k-mesh): 28 s on 4 vCPUs (Intel Xeon).", "Together these used 2.9 vCPU-minutes."]}}